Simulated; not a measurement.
{"formula": "Ru6SiP3", "space_group": "P2_1/m", "property": "plasma frequency and Fermi velocity", "method": {"name": "r²SCAN", "program": "The DFT code and BoltzTraP2 26.3.1", "known_error": "In our tests on 28 metals, its plasma frequencies missed the measured ones by 13% in the median and were mostly too high, most of all in the magnets Fe and FeSn, at 1.7 and 2.6 times the measured."}, "notes": ["BoltzTraP2 interpolated the bands from 1501 irreducible k-points. The sums over the Fermi surface are at 300 K, without spin–orbit coupling. The plasma frequency is Drude's, unscreened. All electrons are taken to have one mean free path λ, which isn't calculated. Correlations that make electrons heavier are left out."], "values": {"plasma_frequency_eV": 2.56, "rms_fermi_velocity_1e5_m_per_s": 2.35, "resistivity_times_mean_free_path_1e-16_ohm_m2": 18.8, "lowest_plasma_frequency_eV": 2.22, "highest_plasma_frequency_eV": 2.89, "resistivity_times_mean_free_path_along_best_axis_1e-16_ohm_m2": 15.2, "resistivity_times_mean_free_path_along_worst_axis_1e-16_ohm_m2": 23.6}, "structure": {"cell": {"a": 8.72, "b": 3.658, "c": 8.946, "beta": 105.36}, "sites": [["Ru", "2e", 0.046, 0.25, 0.3935], ["Ru", "2e", 0.2395, 0.25, 0.1935], ["Ru", "2e", 0.2384, 0.25, 0.7001], ["Ru", "2e", 0.5456, 0.25, 0.3993], ["Ru", "2e", 0.5531, 0.25, 0.9048], ["Ru", "2e", 0.887, 0.25, 0.0678], ["Si", "2e", 0.9504, 0.25, 0.7947], ["P", "2e", 0.3094, 0.25, 0.963], ["P", "2e", 0.6153, 0.25, 0.668], ["P", "2e", 0.8141, 0.25, 0.4625]], "relaxed_in": "r²SCAN", "starting_structure": "a calculated one from the Alexandria database"}, "ground_state": {"method": "r²SCAN", "program": "dft", "energy_above_hull_meV_per_atom": 105, "magnetic_order": "none"}, "notes_on_the_results": {"notes": ["The plasma frequency is 2.89 eV along b, 2.51 normal to the bc plane and 2.22 along c, with a root mean square of 2.56. On their own k-mesh, these sums have 0.62 states per eV and atom at the Fermi level.", "The resistivity times λ is 15.2 × 10⁻¹⁶ Ω m² along b, 19.6 normal to the bc plane and 23.6 along c, with a harmonic mean of 18.8."]}, "run_times": {"this_property": ["r²SCAN single point with band energies, 8 runs (20 atoms, 168 k-points): from 21 s (bands at 88 k-points) to 2.9 min (bands at 750 k-points) on 16 vCPUs (Intel Xeon), summing to 10 min.", "BoltzTraP2, band interpolation and Boltzmann transport, 4 runs (20 atoms, 11 bands): from 4 s (88 irreducible k-points) to 12 s (1,501 irreducible k-points) on 4 vCPUs (AMD EPYC), summing to 28 s.", "Together these used 2.8 vCPU-hours."]}}